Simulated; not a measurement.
{"formula": "KH3F4", "space_group": "R-3c", "property": "Seebeck coefficient against doping and temperature", "of": {"carriers": "holes"}, "method": {"name": "Boltzmann equation at a constant relaxation time, on r²SCAN's bands with spin–orbit coupling", "program": "The DFT code and BoltzTraP2 26.3.1", "known_error": "In our only tests with gaps over 1 eV in r²SCAN, on three oxides and TiCoSb, whose gaps reach 2.2 eV, it fell short of all 14 measured coefficients, typically by a third."}, "notes": ["BoltzTraP2 interpolated the bands from 69 k-points that symmetry leaves distinct, and misses further points near the edges by about 1 meV.", "Each mass is that of one parabolic band with as many holes and the same conductivity or Seebeck coefficient.", "The values without an axis are for grains of all orientations side by side.", "While one sign of carrier conducts, the coefficient depends on how the relaxation time changes with energy, and not on its length. The second set of values has scattering in proportion to the density of states, which in doped crystals missed measurements by more, nearly always falling short, and sometimes had the wrong sign.", "Doping only moves the Fermi level in the static crystal's bands, which is crude at 10²¹ per cm³. Phonon drag and polarons are left out, and whether the crystal can be so doped or so heated isn't calculated.", "The remaining notes are on the crystal's structure and ground state.", "The gap of a halide in r²SCAN is typically 25 to 35% too narrow, by our tests."], "caution": "Some of these results are doubtful; see the notes after them.", "structure": {"cell": {"a": 7.437, "c": 11.509}, "sites": [["K", "6b", 0, 0, 0], ["H", "18e", 0.1909, 0, 0.25], ["F", "6a", 0, 0, 0.25], ["F", "18e", 0.3226, 0, 0.25]], "relaxed_in": "r²SCAN", "starting_structure": "a measured one from the Crystallography Open Database"}, "values": {"net_doping_per_cm3": [1e+18, 1e+19, 1e+20, 1e+21], "seebeck_coefficient_microvolt_per_K": {"300 K": [885, 686, 488, 292], "600 K": [941, 743, 544, 346], "900 K": [966, 768, 570, 371]}, "seebeck_coefficient_with_scattering_by_density_of_states_microvolt_per_K": {"300 K": [830, 632, 434, 243], "600 K": [926, 728, 530, 333], "900 K": [964, 766, 568, 370]}, "seebeck_coefficient_by_axis_microvolt_per_K": {"a": {"300 K": [876, 678, 480, 284], "600 K": [940, 742, 544, 346], "900 K": [970, 772, 574, 375]}, "c": {"300 K": [898, 700, 502, 305], "600 K": [942, 744, 545, 346], "900 K": [961, 763, 564, 365]}}, "conductivity_over_relaxation_time_1e18_per_ohm_m_s": {"300 K": [0.0014, 0.014, 0.14, 1.3], "600 K": [0.00093, 0.0093, 0.093, 0.92], "900 K": [0.00072, 0.0072, 0.072, 0.71]}, "conductivity_over_relaxation_time_by_axis_1e18_per_ohm_m_s": {"a": {"300 K": [0.0013, 0.013, 0.13, 1.2], "600 K": [0.00083, 0.0083, 0.083, 0.82], "900 K": [0.00065, 0.0065, 0.065, 0.64]}, "c": {"300 K": [0.0016, 0.016, 0.16, 1.5], "600 K": [0.0011, 0.011, 0.11, 1.1], "900 K": [0.00086, 0.0086, 0.086, 0.85]}}, "fermi_level_below_the_valence_band_top_eV": {"300 K": [-0.21, -0.15, -0.09, -0.03], "600 K": [-0.47, -0.35, -0.23, -0.11], "900 K": [-0.75, -0.57, -0.39, -0.21]}, "conductivity_mass_in_electron_masses": {"300 K": [20, 20, 21, 21], "600 K": [30, 30, 30, 31], "900 K": [39, 39, 39, 40]}, "seebeck_mass_in_electron_masses": {"300 K": [21, 21, 21, 21], "600 K": [16, 16, 16, 16], "900 K": [13, 13, 13, 13]}, "highest_power_factor_over_relaxation_time_1e10_W_per_m_K2_s": {"300 K": 11, "600 K": 11, "900 K": 9.8}, "doping_at_that_power_factor_per_cm3": {"300 K": 1e+21, "600 K": 1e+21, "900 K": 1e+21}, "seebeck_coefficient_at_that_power_factor_microvolt_per_K": {"300 K": 292, "600 K": 346, "900 K": 371}, "gap_of_these_bands_eV": 8.52}, "ground_state": {"method": "r²SCAN", "program": "dft", "energy_above_hull_meV_per_atom": 0, "magnetic_order": "none"}, "notes_on_the_results": {"notes": ["The holes are so heavy that they may hop rather than move in bands, which the calculation assumes.", "The bands have a gap of 8.52 eV, against a gap of 8.53 eV without spin–orbit coupling.", "Within 0.3 eV of their top, the valence bands have maxima at Γ (one valley, shared by 2 bands), at Γ (one valley, shared by 2 bands, 0.06 eV lower), at a point near k = (0, 0.19, 0.06) (one valley, 0.12 eV lower), at Γ (one valley, shared by 2 bands, 0.18 eV lower) and further off at other points. Here k is in the reciprocal axes of the conventional cell. Valleys with a barrier of under 15 meV between them count as one.", "The highest power factor is sought among the dopings of 10¹⁷ to 10²¹ per cm³ that give the coefficient the carriers' own sign, and leave the Fermi level within 0.5 eV of the gap. At 300, 600 and 900 K it is still rising at one of those limits."]}, "run_times": {"this_property": ["r²SCAN+SOC single point with band energies, 3 runs (16 atoms, 50 k-points): from 7 s (bands at 16 k-points) to 10 s (bands at 31 k-points) on 16 vCPUs (AMD EPYC), summing to 25 s.", "BoltzTraP2, band interpolation and Boltzmann transport (16 atoms, 19 bands, 69 irreducible k-points): 8 s on 4 vCPUs (AMD EPYC).", "BoltzTraP2, band interpolation and search for valleys (16 atoms, 19 bands, 69 irreducible k-points): 3 s on 4 vCPUs (AMD EPYC).", "Together these used 7.4 vCPU-minutes."]}}